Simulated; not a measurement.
{"formula": "YRh2Cu3", "space_group": "P6/mmm", "property": "magnetic ground state among collinear orders", "method": {"name": "r²SCAN", "program": "dft", "known_error": "On metals with no moment on V to Ni or in an f shell in our tests, it told rightly whether a magnet has a net moment or is an antiferromagnet in 4 of 7, gave moments to 7 of 18 that have no magnetic order, and made weak magnets' moments several times too large. Its competing phases and elements may have used any of our builds. Put on one zero, their energies agreed within 0.13 meV per atom in nine of ten, but about one magnetic run in fifty ended in another state."}, "notes": ["The moments are spins alone, and a site's is that within a sphere whose radius is about 0.4 of its atom's shortest bond."], "caution": "Some of these results are doubtful; see the notes after them.", "structure": {"cell": {"a": 4.988, "c": 4.274}, "sites": [["Y", "1a", 0, 0, 0], ["Rh", "2c", "1/3", "2/3", 0], ["Cu", "3g", 0.5, 0, 0.5]], "relaxed_in": "r²SCAN", "starting_structure": "a calculated one from the Alexandria database"}, "values": {"magnetic_order": "ferromagnetic", "kind_of_order_is_decided_in_this_method": false, "net_moment_μB_per_formula_unit": 0.77, "magnetisation_T": 0.098, "site_moments_μB": {"Rh": 0.35}, "spin_polarisation_at_fermi_level_percent": -42, "list_of_orders": [{"order": "parallel spins", "energy_meV_per_magnetic_atom": 0}, {"order": "spins opposed in all of the Rh–Rh pairs at 4.27 Å", "energy_meV_per_magnetic_atom": 3.6}, {"order": "no moments", "energy_meV_per_magnetic_atom": 11.4}]}, "ground_state": {"method": "r²SCAN", "program": "dft", "energy_above_hull_meV_per_atom": 95}, "notes_on_the_results": {"notes": ["By their coarse meshes of k-points, the list's energies can be several meV off.", "The polarisation is averaged over about 0.1 eV, and is negative since it favours the minority spin.", "The magnetic order is undecided, since the lowest states are too close to rank with confidence. One of them has opposed spins and no net moment, and the values are for another. DFT often gives a metal weak moments that the real one lacks, so this one's may not be real.", "This is the lowest state found from ten collinear starts. The list's distances and energies, per Rh, are from rougher runs with fewer k-points, on the structure relaxed from parallel spins. With the full k-points, and relaxed only where that promised a gain, the best other state lies 2.2 meV per Rh higher.", "The ground state leaves out spin–orbit coupling, which is strong on Rh, and can change or remove the moments, and with them the order and any gap."]}}